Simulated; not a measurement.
{"formula": "Zr2TiPd4Sb4", "space_group": "I-42m", "property": "electronic permittivity and Born charges", "method": {"name": "HSE06 perturbation theory, with the ions held, on the structure from r²SCAN", "program": "dft", "known_error": "In our tests of HSE06 on 19 crystals without moments, the electronic permittivity was typically 2% from the measured one, and at worst 35% too low."}, "notes": ["The structure's stability wasn't tested in HSE06.", "The values leave out spin–orbit coupling."], "caution": "Some of these results are doubtful; see the notes after them.", "structure": {"cell": {"a": 6.287, "c": 12.426}, "sites": [["Zr", "4d", 0, 0.5, 0.25], ["Ti", "2a", 0, 0, 0], ["Pd", "8i", 0.2336, 0.2336, 0.1255], ["Sb", "4c", 0, 0.5, 0], ["Sb", "4e", 0, 0, 0.2634]], "relaxed_in": "r²SCAN", "starting_structure": "a calculated one from the Open Quantum Materials Database"}, "values": {"electronic_permittivity": null, "refractive_index": null, "principal_refractive_indices": null, "birefringence": null, "reflectance_below_the_gap": null, "electronic_polarisability_Å3_per_formula_unit": null, "electronic_permittivity_tensor": null, "born_charges_e": null}, "ground_state": {"method": "r²SCAN", "program": "dft", "energy_above_hull_meV_per_atom": 6, "magnetic_order": "none"}, "notes_on_the_results": {"notes": ["Those differ slightly, which adds to the error of any difference between the runs, and can by itself fail a check.", "The numbers that follow are only as calculated, and are too unsure to count as results. The response to a field didn't converge with the k-points of our usual mesh, and no finer one was run.", "Electronic permittivity ε∞, with the ions held: 16.63 in the plane of a and b and 16.01 along c, with a mean of 16.42. Well below the gap and above the vibrations, the mean gives a refractive index of 4.052, and the birefringence is 0.077, with the lower index for a field along c.", "Born charges in e, as means over directions: Zr +2.82, Ti +2.95 (principal values +2.29, +3.28 and +3.28), Pd −2.88 (principal values −3.10, −3.10 and −2.43), Sb1 +0.66 (principal values +0.33, +0.47 and +1.19), Sb2 +0.80 (principal values +0.46, +0.74 and +1.19).", "Where the gap without exact exchange is narrow or closed, as it is here, HSE06's electronic permittivity can be far off.", "The remaining notes are on the crystal's structure and ground state.", "Without spin–orbit coupling, a narrow gap in r²SCAN of a compound of Sb, Te, Hg or Tl can be too wide as well as too narrow."]}, "run_times": {"this_property": ["HSE06 single point (11 atoms, 32 k-points): 23 s on 16 vCPUs (AMD EPYC).", "HSE06 DFPT permittivity and Born charges with their ground state (11 atoms, 32 k-points): 19 min on 16 vCPUs (AMD EPYC).", "r²SCAN DFPT permittivity and Born charges with their ground state (11 atoms, 32 k-points): 4.4 min on 4 vCPUs (AMD EPYC).", "r²SCAN DFPT permittivity and Born charges with their ground state (11 atoms, 5×5×5 k-mesh, further k-points of its own for the field's response): 35 s on 16 vCPUs (AMD EPYC).", "Together these used 5.7 vCPU-hours."]}}